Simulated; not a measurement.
{"formula": "CsIr2As2", "space_group": "I4/mmm", "property": "Bader charges", "method": {"name": "r²SCAN, with Bader's analysis of the density", "program": "our DFT code", "known_error": "In our tests on over 100 crystals, our DFT code's and VASP's mean charges of an element differed by 0.01 e in the median, and by about 0.3 e at most, in perchlorates, where our DFT code's match a calculation with all the electrons."}, "notes": ["A Bader charge is not an oxidation state: in a salt it's usually smaller, and in an alloy it also counts how the atoms share the space.", "Our own script averages the atoms' charges, and gives any maximum of the density on a bond between two like atoms of a non-metal or metalloid to those atoms.", "Electrons between the atoms, as in an electride, count as an atom's unless the density has a maximum there.", "The values leave out spin–orbit coupling."], "structure": {"cell": {"a": 4.034, "c": 14.808}, "sites": [["Cs", "2a", 0, 0, 0], ["Ir", "4d", 0, 0.5, 0.25], ["As", "4e", 0, 0, 0.343]], "relaxed_in": "r²SCAN", "starting_structure": "a calculated one from the Materials Project"}, "values": {"mean_charges_e": {"Cs": 0.74, "Ir": -0.36, "As": -0.01}, "mean_basin_volumes_Å3": {"Cs": 34.1, "Ir": 20.6, "As": 22.6}}, "ground_state": {"method": "r²SCAN", "program": "our DFT code", "energy_above_hull_meV_per_atom": 0, "magnetic_order": "none"}, "run_times": {"this_property": ["Our DFT code, r²SCAN single point with Bader charges (5 atoms, 800 k-points): 29 s on 4 vCPUs (Intel Xeon)."]}}